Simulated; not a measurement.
{"series": "adsorption of a growth species, as the top layers change (reaction: GaCl(g) → GaCl*; crystal: Si; face: (001)-2×1; cover: none)", "what_changes": "the top layers", "about": "These values are gathered from the members' own records, and the series may have further members that aren't given here. A pair of members is compared in the methods that have both. The methods disagree on it if two put it in opposite orders, each by more than any stated margin, and it's otherwise too close to tell if one is within that margin. Signs are counted likewise. A percentage is null where the mean size is within the margin. Agreement between methods doesn't show that they're right.", "quantities": [{"quantity": "the adsorption energy, in eV", "methods_and_checks": ["Plane-wave PAW DFT on slabs in the DFT code, with no zero-point terms. A learned potential proposed the structures, r²SCAN+rVV10 converged them, and any other method is a single point on those. This sort of step hasn't been checked against measurements. Where 17 of our saddles' energies from the gas were set against experiments, mostly for small molecules on silicon and metals, r²SCAN+rVV10 was off by 0.38 eV on average (70% of their mean size), and too low in 16. On the same structures the error was 0.30 eV (55%) in rev-vdW-DF2, 0.28 eV (51%) in RPBE. RPBE has no dispersion term, so can put a state that dispersion binds, as it does a large adsorbed molecule, far too high. The methods' agreement is therefore also counted without it."], "members": [{"member": "the crystal's own", "r²SCAN+rVV10": -1.74, "HSE06-D3(BJ)": -1.67, "rev-vdW-DF2": -1.33, "RPBE": -0.8}, {"member": "with its top layer of As", "note": "Its own record lists a doubt. It opens a bond of the surface's as it binds.", "r²SCAN+rVV10": -1.44, "HSE06-D3(BJ)": -1.51, "rev-vdW-DF2": -0.99, "RPBE": -0.45, "ωB97M-V": -1.28}, {"member": "with its top layer of Ge", "r²SCAN+rVV10": -1.51, "HSE06-D3(BJ)": -1.47, "rev-vdW-DF2": -1.1, "RPBE": -0.53}], "agreement": {"margin": 0.03, "all methods but RPBE": {"on_each_member's_sign": {"agree": 3, "disagree": 0}, "on_each_pair's_order": {"agree": 2, "disagree": 1}}, "all methods": {"on_each_member's_sign": {"agree": 3, "disagree": 0}, "on_each_pair's_order": {"agree": 2, "disagree": 1}}, "HSE06-D3(BJ) against r²SCAN+rVV10": {"on_each_member's_sign": {"agree": 3, "disagree": 0}, "on_each_pair's_order": {"agree": 2, "disagree": 1}, "mean_difference": 0.0133, "mean_absolute_difference_as_percent_of_the_mean_size": 3.8, "mean_absolute_difference_in_changes_between_members_as_percent_of_their_mean_size": 46.7}, "rev-vdW-DF2 against r²SCAN+rVV10": {"on_each_member's_sign": {"agree": 3, "disagree": 0}, "on_each_pair's_order": {"agree": 3, "disagree": 0}, "mean_difference": 0.423, "mean_absolute_difference_as_percent_of_the_mean_size": 27.1, "mean_absolute_difference_in_changes_between_members_as_percent_of_their_mean_size": 13.3}, "RPBE against r²SCAN+rVV10": {"on_each_member's_sign": {"agree": 3, "disagree": 0}, "on_each_pair's_order": {"agree": 3, "disagree": 0}, "mean_difference": 0.97, "mean_absolute_difference_as_percent_of_the_mean_size": 62.0, "mean_absolute_difference_in_changes_between_members_as_percent_of_their_mean_size": 16.7}}}]}